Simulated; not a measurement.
{"formula": "C10H12Cl2CuN4O2", "space_group": "P-1", "property": "vacancy", "of": {"defect": "H vacancy", "charge": 0}, "method": {"name": "r²SCAN+rVV10 supercell, relaxed in a fixed cell", "program": "dft", "known_error": "In 25 pure metals the vacancy's energy was 0.3 eV from the measured one on average and up to 1.1 eV off, and five vacancies other than O's in compounds with a gap were 0.2 to 1.1 eV too low; no alloy or metallic compound was checked, and of magnetic compounds only two oxides, whose O vacancies were 0.3 and 0.9 eV too high."}, "notes": ["Only the neutral defect was calculated, though in a crystal with a gap a charged one may cost less.", "An element's sites are numbered in the order in which the structure lists them.", "The remaining notes are on the crystal's structure and ground state.", "r²SCAN binds monovalent Cu in oxides too weakly against divalent Cu and the metal, by about 0.1 eV for each Cu atom in our test against measurement. So it makes Cu₂O unstable against CuO and Cu, though the real one is stable. r²SCAN binds monovalent Cu in halides too weakly against divalent Cu and the metal, by 0.3 to 0.5 eV for each Cu atom in our tests against measurement. So it makes the real CuCl, CuBr and CuI unstable, and halides with less Cu too stable.", "Without a U, the gap in r²SCAN+rVV10 of a compound with moments on an open d shell can be several times too narrow.", "r²SCAN+rVV10 can choose the wrong magnetic order, or give one to a crystal that really has none."], "caution": "Some of these results are doubtful; see the notes after them.", "structure": {"cell": {"a": 7.881, "b": 8.044, "c": 11.317, "alpha": 73.57, "beta": 74.69, "gamma": 72.18}, "sites": [["Cu", "2i", 0.171, 0.2886, 0.2651], ["C", "2i", 0.0847, 0.1605, 0.697], ["C", "2i", 0.1353, 0.2335, 0.7762], ["C", "2i", 0.2011, 0.3496, 0.5227], ["C", "2i", 0.2219, 0.3716, 0.7231], ["C", "2i", 0.2592, 0.4301, 0.5938], ["C", "2i", 0.2606, 0.5554, 0.0301], ["C", "2i", 0.3116, 0.5881, 0.2127], ["C", "2i", 0.3173, 0.7093, 0.9626], ["C", "2i", 0.3717, 0.7419, 0.1519], ["C", "2i", 0.3745, 0.8031, 0.0238], ["O", "2i", 0.0198, 0.1445, 0.3908], ["O", "2i", 0.3401, 0.8032, 0.5664], ["N", "2i", 0.1152, 0.219, 0.5729], ["N", "2i", 0.221, 0.4057, 0.3905], ["N", "2i", 0.2584, 0.495, 0.1526], ["N", "2i", 0.2978, 0.5323, 0.3414], ["H", "2i", 0.0395, 0.1538, 0.4724], ["H", "2i", 0.0162, 0.0529, 0.7341], ["H", "2i", 0.1134, 0.8282, 0.6042], ["H", "2i", 0.1064, 0.1837, 0.8771], ["H", "2i", 0.213, 0.4786, -0.0129], ["H", "2i", 0.2612, 0.4336, 0.7818], ["H", "2i", 0.3275, 0.5363, 0.5497], ["H", "2i", 0.3154, 0.7549, 0.8633], ["H", "2i", 0.366, 0.8743, 0.4809], ["H", "2i", 0.3964, 0.8489, 0.6139], ["H", "2i", 0.4084, 0.8129, 0.2061], ["H", "2i", 0.4191, 0.9225, -0.0283], ["Cl", "2i", 0.0938, 0.2157, 0.1105], ["Cl", "2i", 0.4528, 0.0521, 0.3006]], "relaxed_in": "r²SCAN+rVV10", "starting_structure": "a measured one from the Crystallography Open Database"}, "values": {"formation_energy_with_its_atom_put_in_its_element_eV": null, "element_as": null, "change_of_net_moment_muB": null}, "ground_state": {"method": "r²SCAN+rVV10", "program": "dft", "energy_above_hull_meV_per_atom": 263, "magnetic_order": "antiferromagnetic", "kind_of_order_is_decided_in_this_method": false}, "notes_on_the_results": {"notes": ["Those differ slightly, which adds to the error of any difference between the runs, and can by itself fail a check.", "Its energy isn't settled. Of the 76 atoms over 5.0 Å away, it moves 22 by more than the 0.5 Å that is allowed. The largest such move is H's 1.03 Å, so the supercell may be too small for it, or the crystal unstable. In a supercell of 124 atoms that repeats every 9.4 Å, the calculation gave 1.45 eV for the vacancy on H2, against H₂ molecules. The cell's net moment changed by 0.99 μB. A lone vacancy's energy in this crystal may be very different, so nothing here counts as a value. A learned potential (PET-OMat) gave DFT its first guess.", "The remaining notes are on the crystal's structure and ground state.", "Its volume ends 6% smaller than in the measured structure from which it began. The calculation leaves out thermal and zero-point expansion.", "The magnetic order is undecided, since the lowest states are too close to rank with confidence."]}, "run_times": {"this_property": ["The learned potential PET-OMat, relaxations of a supercell with a vacancy (123 atoms, 12 defect positions): 8.0 min on 16 vCPUs (Intel Xeon).", "r²SCAN+rVV10 relaxation in a fixed cell (123 atoms, 8 k-points, spin-polarised, 13 steps): 20 min on 16 vCPUs (AMD EPYC).", "r²SCAN+rVV10 single point, 9 runs (spin-polarised): from 24 s (123 atoms, 8 k-points) to 84 s (123 atoms, 18 k-points) on 16 vCPUs, summing to 6.3 min.", "r²SCAN+rVV10 relaxation in a fixed cell, 5 runs (8 k-points, spin-polarised): from 93 s (123 atoms, 12 steps) to 6.1 min (123 atoms, 14 steps) on 16 vCPUs, summing to 14 min.", "Together these used 13 vCPU-hours.", "Its runs, timed or not, include those on the perfect crystal, but not any shared ones behind its element's energy."]}}